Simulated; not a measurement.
{"formula": "CuFeS2", "space_group": "I-42d", "property": "the gap in a hybrid made for molecules, with unscreened exchange at long range", "method": {"name": "a long-range corrected hybrid, starting from the crystal as relaxed in r²SCAN", "program": "dft", "settings": {"hybrid": "LC-wPBE"}, "run_in": "LC-ωPBE", "as_run": ["The DFT code calculated the crystal as relaxed in r²SCAN, with no atom moved and in its magnetic order, in LC-ωPBE, which has no exact exchange at short range and 100% at long range, on PBE."], "in_general": "CAM-B3LYP (Yanai et al., 2004) and LC-ωPBE (Vydrov and Scuseria, 2006) lack a crystal's screening. Spin–orbit coupling and zero-point motion are left out. Allowing for those, in our tests CAM-B3LYP's gaps were 1 to 3 eV too wide in semiconductors and main-group oxides, and LC-ωPBE's 4 to 5, reaching 5 and 7 with partly filled d shells. CAM-B3LYP was within about 1 eV in alkali halides and alkaline-earth fluorides. The DFT code gives the levels and the moments. Our own scripts find the band edges, taking levels between the k-mesh's points from a like hybrid of shorter range."}, "notes": ["The DFT code calculated the crystal as relaxed in r²SCAN, with no atom moved and in its magnetic order, in LC-ωPBE, which has no exact exchange at short range and 100% at long range, on PBE."], "values": {"band_gap_by_LC-ωPBE_in_eV": 6.12}, "structure": {"cell": {"a": 5.262, "c": 10.398}, "sites": [["Cu", "4a", 0, 0, 0], ["Fe", "4b", 0, 0, 0.5], ["S", "8d", 0.2548, 0.25, 0.125]], "relaxed_in": "r²SCAN", "starting_structure": "a measured one from the Crystallography Open Database"}, "notes_on_the_results": {"notes": ["Band gap (LC-ωPBE): 6.12 eV, indirect, from the zone-boundary point k = (0.5, 0.5, 0) to the zone-boundary point k = (0.5, 0, 0.5). The least direct gap is 6.29 eV, at the zone-boundary point k = (0.5, 0.5, 0). r²SCAN's own gap is 0.48 eV, from the zone-boundary point k = (0.5, 0.5, 0) to the zone-boundary point k = (0, 0, 1), and its least direct gap is 0.71 eV. Here k is in the reciprocal axes of the conventional cell.", "Moments in LC-ωPBE: Fe 3.72 (3.36 before) μB, with a net moment of 0.00 μB per formula unit."]}, "run_times": {"this_calculation": ["LC-ωPBE single point (8 atoms, 75 k-points, spin-polarised): 2.9 min on 16 vCPUs (Intel Xeon).", "The DFT code, double-range-separated hybrid single point with band energies (8 atoms, 75 k-points, bands at 6 k-points, spin-polarised): 1.9 min on 16 vCPUs (AMD EPYC).", "Together these used 77 vCPU-minutes."]}}